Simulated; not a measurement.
{"formula": "Sc2Si3", "space_group": "Fdd2", "property": "shifts of the vibrations at Γ with pressure", "method": {"name": "harmonic modes at Γ, from force constants by perturbation theory in r²SCAN, in cells with 2% less and more volume, with the shape and atoms relaxed", "program": "The DFT code, with our own scripts for the modes and their slopes", "known_error": "In our only test on a metal, Sb, the slope was nearly twice the measured one, while in 14 insulators without moments, half of 62 measured slopes, all under 10 cm⁻¹ per GPa, were met within 0.4."}, "notes": ["A Grüneisen parameter is −d ln ν/d ln V, and a slope is that times the frequency over the bulk modulus, both at zero pressure and 0 K.", "In our tests, two codes' Grüneisen parameters differed by up to 0.15 for lines above 170 cm⁻¹, and mostly by up to 0.4 for those from 90 to 150, and none under 90 was compared. For a line near 90 cm⁻¹ that pressure softens fast, they were −5.9 and −4.4.", "In our tests on 20 non-magnetic metals in r²SCAN, 1.5 times the k-points along each axis changed the highest line's Grüneisen parameter by 3% or less in 18, and by 10 and 14% in the other two.", "The k-points can move a metal's low modes far: in our tests a denser mesh raised one by half in one metal, and made a large imaginary one real in another."], "caution": "Some of these results are doubtful; see the notes after them.", "structure": {"cell": {"a": 9.038, "b": 13.715, "c": 5.326}, "sites": [["Sc", "16b", 0.0728, 0.1988, 0], ["Si", "8a", 0, 0, 0.1548], ["Si", "16b", 0.0723, 0.1203, 0.5019]], "relaxed_in": "r²SCAN", "starting_structure": "a calculated one from the Alexandria database"}, "values": {"highest_mode_slope_cm-1_per_GPa": 5.9, "highest_mode_gruneisen_parameter": 1.65, "least_gruneisen_parameter_of_modes_from_50_cm-1": 1.0, "modes": [{"frequency_cm-1": 158, "symmetry": "B1", "allowed_in": "Raman and infrared", "gruneisen_parameter": 1.0, "slope_cm-1_per_GPa": 1.4, "kinetic_energy_and_motion": "Sc 50%, Si 50%"}, {"frequency_cm-1": 163, "symmetry": "A2", "allowed_in": "Raman", "gruneisen_parameter": 1.4, "slope_cm-1_per_GPa": 2.0, "kinetic_energy_and_motion": "Si 75%, Sc 25%"}, {"frequency_cm-1": 165, "symmetry": "B2", "allowed_in": "Raman and infrared", "gruneisen_parameter": 2.8, "slope_cm-1_per_GPa": 4.4, "kinetic_energy_and_motion": "Si 57%, Sc 43%; stretches Si–Si"}, {"frequency_cm-1": 173, "symmetry": "A2", "allowed_in": "Raman", "gruneisen_parameter": 2.18, "slope_cm-1_per_GPa": 3.5, "kinetic_energy_and_motion": "Sc 75%, Si 25%"}, {"frequency_cm-1": 176, "symmetry": "A1", "allowed_in": "Raman and infrared", "gruneisen_parameter": 1.42, "slope_cm-1_per_GPa": 2.3, "kinetic_energy_and_motion": "Sc 77%, Si 23%"}, {"frequency_cm-1": 197, "symmetry": "B2", "allowed_in": "Raman and infrared", "gruneisen_parameter": 1.65, "slope_cm-1_per_GPa": 3.0, "kinetic_energy_and_motion": "Sc 85%, Si 15%"}, {"frequency_cm-1": 201, "symmetry": "B1", "allowed_in": "Raman and infrared", "gruneisen_parameter": 2.19, "slope_cm-1_per_GPa": 4.1, "kinetic_energy_and_motion": "Si 92%"}, {"frequency_cm-1": 206, "symmetry": "A1", "allowed_in": "Raman and infrared", "gruneisen_parameter": 2.03, "slope_cm-1_per_GPa": 3.9, "kinetic_energy_and_motion": "Si 94%"}, {"frequency_cm-1": 216, "symmetry": "B2", "allowed_in": "Raman and infrared", "gruneisen_parameter": 1.76, "slope_cm-1_per_GPa": 3.5, "kinetic_energy_and_motion": "Si 96%"}, {"frequency_cm-1": 217, "symmetry": "A2", "allowed_in": "Raman", "gruneisen_parameter": 1.48, "slope_cm-1_per_GPa": 3.0, "kinetic_energy_and_motion": "Sc 80%, Si 20%"}, {"frequency_cm-1": 222, "symmetry": "B1", "allowed_in": "Raman and infrared", "gruneisen_parameter": 1.66, "slope_cm-1_per_GPa": 3.4, "kinetic_energy_and_motion": "Sc 74%, Si 26%"}, {"frequency_cm-1": 229, "symmetry": "A2", "allowed_in": "Raman", "gruneisen_parameter": 1.86, "slope_cm-1_per_GPa": 4.0, "kinetic_energy_and_motion": "Sc 74%, Si 26%"}, {"frequency_cm-1": 232, "symmetry": "A1", "allowed_in": "Raman and infrared", "gruneisen_parameter": 1.78, "slope_cm-1_per_GPa": 3.9, "kinetic_energy_and_motion": "Sc 93%"}, {"frequency_cm-1": 243, "symmetry": "B1", "allowed_in": "Raman and infrared", "gruneisen_parameter": 1.83, "slope_cm-1_per_GPa": 4.1, "kinetic_energy_and_motion": "Sc 58%, Si 42%"}, {"frequency_cm-1": 254, "symmetry": "A1", "allowed_in": "Raman and infrared", "gruneisen_parameter": 1.7, "slope_cm-1_per_GPa": 4.0, "kinetic_energy_and_motion": "Si 56%, Sc 44%"}, {"frequency_cm-1": 260, "symmetry": "B2", "allowed_in": "Raman and infrared", "gruneisen_parameter": 1.96, "slope_cm-1_per_GPa": 4.7, "kinetic_energy_and_motion": "Sc 53%, Si 47%"}, {"frequency_cm-1": 275, "symmetry": "B1", "allowed_in": "Raman and infrared", "gruneisen_parameter": 2.08, "slope_cm-1_per_GPa": 5.3, "kinetic_energy_and_motion": "Si 80%, Sc 20%"}, {"frequency_cm-1": 284, "symmetry": "A1", "allowed_in": "Raman and infrared", "gruneisen_parameter": 1.91, "slope_cm-1_per_GPa": 5.0, "kinetic_energy_and_motion": "Si 96%; stretches Si–Si"}, {"frequency_cm-1": 286, "symmetry": "A2", "allowed_in": "Raman", "gruneisen_parameter": 1.91, "slope_cm-1_per_GPa": 5.1, "kinetic_energy_and_motion": "Si 81%, Sc 19%; stretches Si–Si"}, {"frequency_cm-1": 294, "symmetry": "B2", "allowed_in": "Raman and infrared", "gruneisen_parameter": 2.34, "slope_cm-1_per_GPa": 6.4, "kinetic_energy_and_motion": "Si 77%, Sc 23%; stretches Si–Si"}, {"frequency_cm-1": 319, "symmetry": "B1", "allowed_in": "Raman and infrared", "gruneisen_parameter": 1.72, "slope_cm-1_per_GPa": 5.1, "kinetic_energy_and_motion": "Si 73%, Sc 27%"}, {"frequency_cm-1": 325, "symmetry": "B2", "allowed_in": "Raman and infrared", "gruneisen_parameter": 1.71, "slope_cm-1_per_GPa": 5.2, "kinetic_energy_and_motion": "Si 65%, Sc 35%; stretches Si–Si"}, {"frequency_cm-1": 333, "symmetry": "A2", "allowed_in": "Raman", "gruneisen_parameter": 1.79, "slope_cm-1_per_GPa": 5.5, "kinetic_energy_and_motion": "Si 81%, Sc 19%"}, {"frequency_cm-1": 345, "symmetry": "A1", "allowed_in": "Raman and infrared", "gruneisen_parameter": 1.59, "slope_cm-1_per_GPa": 5.1, "kinetic_energy_and_motion": "Si 76%, Sc 24%"}, {"frequency_cm-1": 351, "symmetry": "A2", "allowed_in": "Raman", "gruneisen_parameter": 1.85, "slope_cm-1_per_GPa": 6.0, "kinetic_energy_and_motion": "Si 91%; stretches Si–Si"}, {"frequency_cm-1": 381, "symmetry": "B2", "allowed_in": "Raman and infrared", "gruneisen_parameter": 1.78, "slope_cm-1_per_GPa": 6.3, "kinetic_energy_and_motion": "Si 95%; stretches Si–Si"}, {"frequency_cm-1": 386, "symmetry": "B1", "allowed_in": "Raman and infrared", "gruneisen_parameter": 1.65, "slope_cm-1_per_GPa": 5.9, "kinetic_energy_and_motion": "Si 89%; stretches Si–Si"}], "bulk_modulus_GPa": 108, "percent_change_of_axes_for_1_percent_of_volume": {"a": 0.3, "b": 0.35, "c": 0.35}}, "ground_state": {"method": "r²SCAN", "program": "dft", "energy_above_hull_meV_per_atom": 87, "magnetic_order": "none"}, "notes_on_the_results": {"notes": ["If it's really a metal, free electrons largely hide the infrared lines.", "A separate calculation of its harmonic spectrum, by frozen waves, found no imaginary mode at its own wavevectors."]}, "run_times": {"this_property": ["r²SCAN relaxation in a fixed cell, 7 runs (10 atoms, 600 k-points): from 10 s (1 step) to 25 s (4 steps) on 16 vCPUs (AMD EPYC), summing to 1.9 min.", "r²SCAN relaxation in a fixed cell (10 atoms, 600 k-points, 2 steps): 3 s on one H100 GPU.", "r²SCAN DFPT Γ-point phonons with their ground state, 3 runs (10 atoms, 600 k-points): 9.6 to 11 min each on 16 vCPUs (AMD EPYC), summing to 30 min.", "Together these used 8.5 vCPU-hours and 3 s of an H100."]}}